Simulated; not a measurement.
{"formula": "CsPbBr3", "space_group": "Pnma", "property": "the elastic constants, and the bulk, shear and Young's moduli, in a hybrid", "method": {"name": "small strains in a hybrid, starting from the crystal as relaxed in HSEsol", "program": "dft", "run_in": "HSEsol", "as_run": ["The DFT code strained the relaxed crystal in HSEsol. Its stresses are corrected for a coarse k-mesh by runs of r²SCAN."], "in_general": "The crystal is strained slightly along each independent direction, in the hybrid that relaxed it and its own magnetic order. Each cell's atoms are relaxed on a coarse k-mesh, and r²SCAN's change of stress on a fine one corrects for that, except in a magnetic or correlated insulator, or where a strain nearly closes r²SCAN's gap. The moduli are Hill's means at 0 K. The DFT code relaxes the crystal and each strained cell's atoms, and gives the stresses. Our own scripts combine them and fit the constants."}, "notes": ["The DFT code strained the relaxed crystal in HSEsol. Its stresses are corrected for a coarse k-mesh by runs of r²SCAN."], "structure": {"cell": {"a": 8.385, "b": 11.639, "c": 8.011}, "sites": [["Cs", "4c", 0.0653, 0.25, 0.479], ["Pb", "4a", 0, 0, 0], ["Br", "4c", 0.4867, 0.25, 0.5762], ["Br", "8d", 0.2029, 0.5391, 0.6988]], "relaxed_in": "HSEsol", "starting_structure": "a measured one from the Crystallography Open Database"}, "values": {"bulk_modulus_in_GPa": 19, "shear_modulus_in_GPa": 7, "Young's_modulus_in_GPa": 19}, "notes_on_the_results": {"notes": ["Elastic constants in GPa (atoms relaxed under strains of about 1%, x along a and y in the plane of a and b): C₁₁ = 31.0, C₁₂ = 12.2, C₁₃ = 18.0, C₂₂ = 37.1, C₂₃ = 14.1, C₃₃ = 20.9, C₄₄ = 5.7, C₅₅ = 12.5, C₆₆ = 7.0.", "A polycrystal, by Hill's mean: bulk modulus 19.3 GPa, shear modulus 7.2 GPa, Young's modulus 19.1 GPa, Poisson's ratio 0.34.", "Held at the hybrid's lattice and not its own, and with its atoms relaxed, r²SCAN gives a bulk modulus of 21.4 GPa and a shear modulus of 6.9 GPa."]}, "run_times": {"this_calculation": ["r²SCAN relaxation in a fixed cell for the elastic constants, 7 runs (20 atoms, 24 k-points): from 28 s to 63 s (both of those: 6 steps) on 16 vCPUs, summing to 5.5 min.", "HSEsol relaxation in a fixed cell for the elastic constants, 6 runs (20 atoms, 4 k-points): from 2.7 min (3 steps) to 5.1 min (4 steps) on 16 vCPUs, summing to 22 min.", "r²SCAN single point for the elastic constants, 12 runs (20 atoms): from 7 s (4 k-points) to 18 s (24 k-points) on 4 vCPUs (AMD EPYC), summing to 2.4 min.", "Together these used 7.6 vCPU-hours."]}}